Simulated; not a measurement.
{"material": "amorphous HfSiO₄", "nominal_atomic_percent": {"Hf": 16.67, "O": 66.67, "Si": 16.67}, "how_its_cells_were_made": "The learned potential PET-MAD-S 1.6 cooled 6 melts of about 102 atoms (starting temperature 4200 to 4400 K) at 92 to 98 K/ps, with its pressure corrected to DFT's, to 45% of their starting temperature, and then to 300 K in a few ps. VASP, in r²SCAN+rVV10 without spin, then relaxed each glass's atoms and volume at 0 K. Springs kept the hot anions from pairing. So fast a quench leaves more disorder than a real glass has, and the composition may really crystallise or unmix.", "cell": "Number 3 of 6. One cell's values scatter about the glass's.", "atoms_in_the_cell": {"Hf": 17, "O": 68, "Si": 17}, "structure": {"method": "A learned potential's quench, last relaxed in r²SCAN+rVV10 by our DFT code.", "cubic_cell_side_angstrom": 11.086, "positions_angstrom": {"Hf": [[3.01, 0.07, 3.43], [6.94, 3.09, 0.32], [9.57, 4.61, 3.15], [10.3, 3.26, 10.96], [7.57, 8.97, 1.62], [8.86, 2.47, 5.35], [1.09, 10.13, 0.85], [1.33, 9.85, 8.54], [5.97, 3.08, 3.67], [9.38, 8.42, 9.37], [0.11, 1.54, 3.07], [9.33, 0.15, 10.81], [3.5, 8.7, 5.79], [5.92, 0.05, 5.13], [8.13, 4.05, 8.28], [1.75, 1.82, 9.69], [2.65, 3.08, 4.96]], "O": [[5.38, 9.05, 4.74], [1.92, 10.86, 10.28], [10.13, 8.82, 5.36], [1.92, 1.31, 4.57], [2.49, 9.54, 4.39], [7.56, 6.98, 1.3], [7.81, 8.14, 8.21], [10.86, 1.49, 10.15], [7.03, 10.65, 3.52], [9.1, 6.7, 10.24], [5.68, 7.6, 6.68], [9.02, 1.37, 3.49], [1.47, 5.48, 1.8], [6.82, 1.91, 5.08], [9.74, 6.35, 4.15], [0.72, 6.0, 10.52], [0.89, 8.12, 1.12], [9.64, 4.28, 9.44], [10.79, 9.84, 10.15], [0.52, 5.59, 7.85], [8.5, 4.55, 0.93], [4.64, 1.35, 3.8], [3.76, 2.34, 6.45], [4.5, 5.67, 10.98], [1.68, 3.2, 3.02], [9.03, 8.65, 2.94], [10.57, 0.14, 1.4], [1.33, 4.02, 5.96], [7.83, 7.92, 5.13], [6.16, 1.48, 10.63], [3.51, 3.84, 1.42], [3.15, 9.9, 1.6], [0.43, 7.93, 8.8], [10.98, 11.07, 4.35], [8.71, 10.91, 8.8], [7.28, 5.67, 7.53], [10.42, 3.23, 4.35], [4.32, 4.32, 4.31], [3.4, 6.82, 5.03], [1.32, 3.26, 0.21], [5.9, 6.41, 4.32], [5.48, 7.06, 9.11], [7.98, 2.11, 7.45], [8.66, 2.1, 0.02], [2.8, 6.46, 9.04], [10.17, 6.18, 1.48], [7.89, 3.93, 4.06], [8.45, 9.22, 10.92], [8.01, 11.02, 1.31], [6.82, 4.01, 9.71], [0.15, 10.32, 7.08], [2.32, 0.65, 7.97], [9.88, 3.72, 6.83], [3.7, 8.16, 10.8], [9.25, 0.43, 6.14], [4.13, 6.19, 2.47], [10.44, 3.21, 1.9], [6.84, 1.99, 2.25], [3.62, 1.94, 10.3], [1.01, 3.11, 8.38], [1.7, 0.67, 2.08], [6.91, 10.79, 6.78], [5.9, 4.28, 1.8], [2.72, 8.88, 7.56], [4.11, 10.85, 6.11], [4.92, 0.85, 8.34], [5.61, 9.03, 1.44], [4.66, 10.51, 10.55]], "Si": [[4.32, 9.4, 0.58], [6.27, 7.74, 5.16], [4.12, 6.85, 9.94], [1.16, 6.48, 9.02], [0.61, 6.56, 0.96], [9.26, 7.9, 4.34], [1.92, 3.91, 1.59], [8.15, 0.47, 7.45], [4.83, 0.93, 9.98], [4.35, 5.98, 4.06], [3.74, 0.93, 7.23], [0.36, 4.08, 7.27], [10.46, 10.38, 5.67], [4.53, 5.08, 1.37], [6.62, 7.09, 7.95], [8.72, 6.15, 0.61], [7.79, 0.72, 2.68]]}}, "density": {"method": "The volume that VASP's r²SCAN+rVV10 gave after the learned potential's quench.", "known_error": "It was 4% from the measured density (root mean square) in 45 oxide glasses and dense films.", "g_per_cm3": 5.61}, "thermal_conductivity": {"method": "Calculated by the harmonic theory of Allen and Feldman, in r²SCAN+rVV10 without spin, by our plane-wave PAW DFT code. That relaxed the cell's atoms again at its volume, to 0.003 eV/Å, and found its force constants by perturbation theory, at 500 eV and Γ. They were interpolated to 4×4×4 wavevectors, with the long-ranged forces of the Born charges. A mode's diffusivity sums its couplings to the others by the heat flux, and we gave that sum's delta function a Gaussian's standard deviation of 1.3 meV, which is four spacings of the lower half of the modes. The modes have Bose–Einstein statistics, and the structure is frozen at every temperature. Anharmonicity, the long free paths of sound waves, any electrons' heat and a film's interfaces are left out.", "known_error": "It usually reads low, and it failed its check on films. For about 55 bulk oxide glasses at room temperature, it gave a median 0.8 of the measured value, and 0.65 to 1.1 for eight in ten. About a quarter of those were measured as diffusivities, which we multiplied by our own heat capacities. For 19 oxide and nitride films the median was 0.8 too, but that range was 0.5 to 1.6, and it predicted the changes between one laboratory's films no better than assuming none. In–Zn and In–Ga–Zn oxides read 0.45 to 0.75, and no oxide of Hf or Zr could be checked. Other temperatures are nearly unchecked, and the cold values can be much lower still, as Si₃N₄'s was at 100 K.", "at_300_k_w_per_m_k": 0.648, "along_x_y_and_z_at_300_k_w_per_m_k": [0.659, 0.633, 0.652], "by_temperature_w_per_m_k": {"100 K": 0.341, "150 K": 0.457, "200 K": 0.541, "250 K": 0.602, "300 K": 0.648, "400 K": 0.711, "500 K": 0.75, "600 K": 0.776}}, "dielectric_response": {"method": "Perturbation theory in r²SCAN+rVV10 by our DFT code, on a shifted 2×2×2 mesh, with the ions' part from the harmonic modes at Γ. One soft mode can dominate that part in a cell.", "known_error": "These weren't themselves checked against measurements. In 356 oxide cells both constants were a median 2% above those of a method in VASP, whose static constant erred by about 25% against measured oxides. That one was 1.6 to 1.8 times too high for five of nine films with much La or Zr, and only 0.4 to 0.6 of the four highest measured constants, those of Nb₂O₅, SrTa₂O₆, LaLuO₃ and a bismuth borate.", "electronic_dielectric_constant": 3.13, "static_dielectric_constant": 8.52, "mean_born_charges_e": {"Hf": 4.55, "O": -2.02, "Si": 3.54}}, "run_times": ["r²SCAN+rVV10 relaxation, perturbation theory with a field and Allen–Feldman sums in our DFT code (102 atoms): 626 s on 16 vCPUs (AMD EPYC)."]}